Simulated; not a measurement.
{"formula": "Mn2FeB2", "space_group": "P4/mbm", "property": "phonon-limited electrical resistivity", "method": {"name": "Harmonic phonons and their coupling to each spin's electrons by linear response in PBEsol, without spin–orbit coupling, and then the Boltzmann equation with the spins held in the ground state's order, whose result our own script scales to the converged plasma energies", "program": "dft", "known_error": "It leaves out magnons and disorder of the spins, and in our tests it gave 0.24 to 0.79 times the measured resistivities of seven magnets that are ordered at 300 K, and Fe's current a polarisation of 21%, against 77% measured in a film (arXiv:2412.20531)."}, "notes": ["The mesh of phonons stands for a supercell 12 Å wide.", "The resistivity that is given without an axis is the inverse of the conductivity's mean over directions, any mean free path is a mean too, and each plasma energy a root mean square.", "Magnons and disorder of the spins are left out. They add to the resistivity and mix the two spins' currents, the more so the nearer the ordering temperature is, which isn't calculated here.", "A magnet's phonons are interpolated plainly, with no correction from the mesh for the Fermi surface, which can put λ a fifth or more off.", "These numbers are for spins that are held in order, which can itself make directions differ. If the real crystal orders only below 300 K, or not at all, then at 300 K its current isn't polarised, and any disordered moments may scatter more than the phonons do.", "It's in PBEsol since we don't run r²SCAN's linear response on magnets.", "The remaining notes are on the crystal's structure and ground state.", "r²SCAN puts the magnetic metals Cr, Fe and Co too low in energy beside many of their compounds, so one that has been made can seem unstable, most of all where that element is among its competing phases.", "r²SCAN can give a metal moments that are too large, or that the real one lacks, and can choose the wrong order."], "caution": "Some of these results are doubtful; see the notes after them.", "values": {"resistivity_300K_microohm_cm": 32, "resistivity_by_axis_300K_microohm_cm": {"a": 30, "c": 39}, "current_weighted_mean_free_path_300K_nm": 3.2, "currents_spin_polarisation_towards_the_majority_percent": -2, "largest_size_of_that_polarisation_along_any_direction_percent": 7, "carriers_by_spin": {"majority": {"plasma_energy_eV": 2.6, "states_at_fermi_level_per_eV_per_atom": 0.45, "electron_phonon_coupling_lambda": 0.4, "transport_electron_phonon_coupling": 0.43}, "minority": {"plasma_energy_eV": 2.7, "states_at_fermi_level_per_eV_per_atom": 0.27, "electron_phonon_coupling_lambda": 0.45, "transport_electron_phonon_coupling": 0.46}}}, "structure": {"cell": {"a": 5.484, "c": 2.971}, "sites": [["Mn", "4g", 0.1741, 0.6741, 0], ["Fe", "2b", 0, 0, 0.5], ["B", "4h", 0.383, 0.883, 0.5]], "relaxed_in": "r²SCAN", "starting_structure": "a calculated one from the Alexandria database"}, "ground_state": {"method": "r²SCAN", "program": "dft", "energy_above_hull_meV_per_atom": 37, "magnetic_order": "ferromagnetic"}, "notes_on_the_results": {"notes": ["The values aren't for the structure given, but for the one to which it relaxes again in PBEsol, where its volume is 5.5% smaller. The moments within its atoms' spheres are 36% below the ground state's, and its net moment is 4.44 μB per formula unit, against the ground state's 6.53.", "The current is shared between the spins by Ziman's formula, as if only phonons scattered, and no collision flipped a spin. Its polarisation is then −2% in the mean over directions, and runs from −6% to +7% with the direction.", "Any mean free path isn't scaled to the converged plasma energies, and its convergence wasn't checked. With an eighth of the points on the mesh for the Fermi surface, the resistivity differs by up to 3%. For any spin that carries much of the current, the full mesh's density of states is within 3% of the converged one. The phonons' own mesh wasn't refined."]}, "run_times": {"this_property": ["PBEsol single point, 2 runs (10 atoms, spin-polarised): 5 s (90 k-points) and 11 s (1,078 k-points) on 4 vCPUs (AMD EPYC).", "PBEsol relaxation (10 atoms, 400 k-points, spin-polarised, 6 steps): 17 s on 4 vCPUs (AMD EPYC).", "PBEsol DFPT electron–phonon coupling with its ground state and Boltzmann resistivity (10 atoms, 432 k-points, 16-point q-mesh, 5,488-point fine k- and q-mesh, spin-polarised): 16 min on 60 vCPUs (Intel Xeon).", "Together these used 16 vCPU-hours."]}}